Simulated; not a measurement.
{"fragment": "NO", "formula": "NO", "face": "η₂-CuAl(001)", "about": "Part of a network of reactions for the thermal atomic layer deposition of CuAl on itself. The slab was cut from the crystal at rev-vdW-DF2's lattice (a = 12.064, b = 4.085, c = 6.914 Å), and is 11.3 Å thick, with its lowest 70% of atoms held and Al and Cu outermost. That cell is monoclinic, with β = 124.9°. In rev-vdW-DF2 it had the lowest surface energy of 43 endings of 6 low-index faces that aren't polar, each in its smallest cell, at chemical potentials midway between those of the film's equilibria with its two neighbouring solids. In rev-vdW-DF2's tests of this slab with Cl, CO and an adatom, a finer k-mesh than the energies' moved an energy of adsorption by up to 0.02 eV (1.6%), a wider cell (where the site was the same) by 0.01 eV (1.1%), and more held layers by 0.05 eV (3.6%), where the percentages are of those energies' mean size. The film is taken to be this form of the crystal, though it may grow in another, or be amorphous.", "method": "Plane-wave PAW DFT. rev-vdW-DF2 made the structures and vibrations, from starts that learned potentials proposed, and r²SCAN+rVV10, optB88-vdW and RPBE are single points on those structures. optB88-vdW is close kin to rev-vdW-DF2, so their agreement shows little, and RPBE has no dispersion, so it binds large fragments too weakly. A star marks what is adsorbed. Each fragment is alone in its cell on a clean face, where a film that grows is crowded and rough. Energies are electronic, with no zero-point energy unless they say so. The slab is Al60Cu55, with its lowest 80 atoms held, in a cell of 1.23 nm² by 27.5 Å, with a dipole correction. Its k-mesh is 2×2 shifted for structures and 3×3 shifted for energies, which are extrapolated from a Gaussian smearing of 0.2 eV. Each energy had a search for lower electronic states. rev-vdW-DF2's also tested for a magnet, and the other methods have spin only where it found one. Free molecules and solids were relaxed in rev-vdW-DF2 too, in cells and meshes of their own, and each method has one cutoff for them and the slab. Atoms count as bonded within 1.22 times the sum of their covalent radii plus 0.1 Å, and hollows of different stacking aren't told apart. Wavenumbers are with the slab held still, so by the reduced mass the stretch of a bond to one of its atoms is too low, by up to about half where that atom is much the lighter.", "search": "The learned potential PET-MAD relaxed 40 starts, which were made by docking it at random sites. It then tried 16 changes to the lowest. Another learned potential relaxed 48 more starts. DFT relaxed 4 of the proposed structures.", "known_errors": ["Against 9 binding energies of H, O and small molecules on Ru, Rh and Ir, derived from measurements, the mean absolute error was 0.33 eV (29% of the mean size) in rev-vdW-DF2, 0.49 (43%) in r²SCAN+rVV10, 0.33 (29%) in optB88-vdW and 0.29 (25%) in RPBE. In rev-vdW-DF2, all of them were too strong. RPBE's error is mostly that of NH₃ and two alkanes, which it binds too weakly or not at all. In rev-vdW-DF2, 7 differences between them of over 0.2 eV (0.61 on average) were 25% off, and 100% had the right sign. So rev-vdW-DF2 missed our pass mark (0.2 eV and 25%, with differences under 50% off and 85% right in sign). Trends between faces are barely tested. No measured case had a halogen, a precursor or a large ligand, or was on Mo or a compound.", "A random 75 early fragments were searched again, about three times as hard and from another seed. In rev-vdW-DF2 that found a state over 0.1 eV lower (3% of a mean formation energy) in 6 of them, by at most 0.8 eV. The larger ones among them had had about 50 to 65 starts on PET-MAD, where later ones have 112."], "first_starts_that_became_something_else_on_PET-MAD": {"N* + O*": 2}, "adsorption_energy_eV": {"reaction": "NO(g) → NO*", "unpaired_electrons_in_the_gas": 1, "rev-vdW-DF2": -2.65, "r²SCAN+rVV10": -2.6, "optB88-vdW": -2.79, "RPBE": -1.79, "range": "1.00 eV, 41% of their mean size (0.19 eV without RPBE)", "signs": "agree"}, "formation_energy_eV": {"reaction": "NH3(g) + H2O(g) → NO* + 2.5 H2(g)", "rev-vdW-DF2": 1.56, "r²SCAN+rVV10": 1.86, "optB88-vdW": 1.31, "RPBE": 2.3, "range": "0.99 eV, 56% of their mean size (0.55 eV without RPBE)", "signs": "agree"}, "desorption": {"about": "Whole, by detailed balance with an ideal gas, assuming that every collision sticks with no barrier, on 15 sites a nm². It may react sooner. The adsorbate's atoms vibrate harmonically on a rigid slab, with imaginary modes and those under 50 cm⁻¹ raised to that, which understates the entropy of what is loosely bound.", "°C": [200, 300, 400], "rev-vdW-DF2_zero_point_change_on_adsorbing_eV": 0.04, "free_energy_of_adsorption_at_10_Pa_eV": {"rev-vdW-DF2": [-1.4, -1.14, -0.89], "r²SCAN+rVV10": [-1.35, -1.1, -0.84], "optB88-vdW": [-1.54, -1.28, -1.02], "RPBE": [-0.54, -0.29, -0.03]}, "log10_rate_constant_per_s": {"rev-vdW-DF2": [-10.8, -5.9, -2.6], "r²SCAN+rVV10": [-10.2, -5.5, -2.2], "optB88-vdW": [-12.2, -7.1, -3.6], "RPBE": [-1.6, 1.6, 3.9], "range": [10.6, 8.7, 7.5], "range_without_RPBE": [2.0, 1.6, 1.4]}}, "in_rev-vdW-DF2": {"bonded": "N to 2 Al and 1 Cu; O to 1 Al", "bonds_to_the_slab_Å": {"N1–Al(s)": [1.92, 1.93], "N1–Cu(s)": [2.19], "O2–Al(s)": [1.84]}, "own_bonds_Å": {"N1–O2": 1.51}, "bader_charge_e": -2.19, "bader_charges_e": {"N1": -1.24, "O2": -0.95}, "work_function_eV": {"clean": 4.09, "with_it": 4.32}, "d_band_centre_of_the_bonded_atoms_when_clean_eV": -3.91, "largest_move_of_a_slab_atom_Å": 0.35, "wavenumbers_cm-1": "202 288 304 464 608 674", "poses_and_their_eV_above_it_on_the_structures_mesh": [["N to 2 Al and 1 Cu; O to 1 Al", 0.0], ["N to 1 Al and 1 Cu; O to 2 Al", 0.22], ["N to 2 Al and 2 Cu; O to 1 Al", 0.61]], "structure_Å": "N1 0.00 0.00 0.69; O2 1.38 0.23 1.25; Cu(s) 0.53 0.08 -1.44; Al(s) -0.84 1.62 0.06; Al(s) -0.59 -1.76 0.18; Al(s) 2.64 -0.33 0.02"}, "run_times": ["a search for a fragment's poses with the learned potential PET-MAD (117 atoms): 238 s on 16 vCPUs (AMD EPYC).", "relaxations with a learned potential, and not DFT (117 atoms): 6 s on one shared H100.", "rev-vdW-DF2 relaxation of a slab, 5 runs (115 to 117 atoms): 76 to 217 s each on 16 vCPUs (AMD EPYC, Intel Xeon).", "rev-vdW-DF2 single point on a slab, with a search for lower electronic states, 3 runs (115 to 117 atoms): 61 to 696 s each on 16 vCPUs (Intel Xeon).", "r²SCAN+rVV10 single point on a slab, with a search for lower electronic states, 2 runs (115 to 117 atoms): 171 to 595 s each on 16 vCPUs (AMD EPYC, Intel Xeon).", "optB88-vdW single point on a slab, with a search for lower electronic states, 2 runs (115 to 117 atoms): 98 to 266 s each on 16 vCPUs (AMD EPYC, Intel Xeon).", "RPBE single point on a slab, with a search for lower electronic states, 2 runs (115 to 117 atoms): 43 to 108 s each on 16 vCPUs (AMD EPYC, Intel Xeon).", "rev-vdW-DF2 force constants of an adsorbate by finite differences in the DFT code (117 atoms): 1,991 s on 16 vCPUs (Intel Xeon)."]}